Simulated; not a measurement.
{"formula": "Ba2AcPuO6", "space_group": "P2_1/c", "property": "orbital make-up of the electronic states", "method": {"name": "r²SCAN+U (U = 1 eV on Pu), with Löwdin's projections of the states", "program": "dft", "known_error": "We haven't tested it with a U on an f shell, and without a U another choice of orbitals often changes a share by 10 to 60% of itself, and typically moves a centre by 0.1 eV, or by 0.3 for an early metal's d and 0.7 for a metal's p."}, "notes": ["The DFT code projects the states on free atoms' orbitals, made orthogonal by Löwdin's method, and our own script averages over energy, so counts and shares are approximate.", "A shell's centre is the mean energy of the middle 80% of its filled states, over all its element's atoms, and its marks are the means around their 10% and 90% points. Its count includes its share of the bonds, so a formally empty shell has one too.", "What a shell has below the lowest energy that is counted, as in the 2s bands of N, O and F, is left out, so its count can be short.", "Energies are from the valence-band top, and states are counted down to −12 eV, or −17 for Ba 5p. A shell may have gaps between its marks, so its centre is a mean and needn't be a level. Weight in a distant band can pull a mark far out, and the centre too.", "The U lowers the filled states of the shell that it acts on and raises the empty ones, so these figures depend on its size.", "In reality the 5f states of Pu are much changed by spin–orbit coupling and by correlation, which are left out, so their figures are only a rough guide.", "The shares of the highest filled and the lowest empty state are means over any states that are degenerate with them. Those within 0.3 eV can differ, since a flatter band nearby can outweigh that state.", "The rest of the states lies in shells that aren't named, such as most elements' outer s, or in no orbital, as between the atoms. Most metals' empty p shells aren't projected on, so their neighbours' counts and shares take in part of that weight.", "The empty d shell of Ba is projected on for the shares, and not for the counts.", "The d shells of Ba, Ac and Pu are wide enough to take in part of the neighbours' states, so their weight in the filled states can be too high.", "The f shell of Ac is empty in the free atom, so its count is mixed in from other states, and its weight in the filled states depends much on the projection.", "These states are calculated without spin–orbit coupling, which would split Ba 5p.", "The remaining notes are on the crystal's structure and ground state.", "r²SCAN+U can choose the wrong magnetic order, or give one to a crystal that really has none."], "caution": "The crystal's structure or ground state is in some doubt; see the notes after the results.", "structure": {"cell": {"a": 6.321, "b": 6.372, "c": 10.922, "beta": 124.94}, "sites": [["Ba", "4e", 0.2597, 0.0325, 0.7498], ["Ac", "2a", 0, 0, 0], ["Pu", "2d", 0.5, 0, 0.5], ["O", "4e", 0.1767, 0.0313, 0.2696], ["O", "4e", 0.279, 0.6955, 0.0474], ["O", "4e", 0.3614, 0.2295, 0.0539]], "relaxed_in": "r²SCAN+U (U = 1 eV on Pu)", "starting_structure": "a calculated one from the Alexandria database"}, "values": {"filled_shells": {"Ba 5p": {"electrons_per_atom": 5.9, "centre_eV": -11.17, "lower_mark_eV": -11.5, "upper_mark_eV": -10.4}, "Ac 6d": {"electrons_per_atom": 1.2, "centre_eV": -2.4, "lower_mark_eV": -6.0, "upper_mark_eV": -1.0}, "Ac 5f": {"electrons_per_atom": 0.5, "centre_eV": -1.8, "lower_mark_eV": -6.3, "upper_mark_eV": -0.6}, "Pu 6d": {"electrons_per_atom": 1.6, "centre_eV": -2.78, "lower_mark_eV": -5.0, "upper_mark_eV": -2.2}, "Pu 5f": {"electrons_per_atom": 4.6, "centre_eV": -1.38, "lower_mark_eV": -2.5, "upper_mark_eV": -0.1}, "O 2p": {"electrons_per_atom": 4.9, "centre_eV": -1.83, "lower_mark_eV": -3.0, "upper_mark_eV": -0.7}}, "shares_within_0.3_eV_of_the_valence_band_top_percent": {"Pu 5f": 50, "O 2p": 42, "Ba 5d": 3, "Ac 6d": 1, "Ac 5f": 1, "the rest": 3}, "shares_within_0.3_eV_of_the_conduction_band_bottom_percent": {"Pu 5f": 98, "O 2p": 1, "the rest": 1}, "shares_of_the_highest_filled_state_percent": {"O 2p": 50, "Pu 5f": 45, "Ba 5d": 1, "Ac 5f": 1, "the rest": 3}, "shares_of_the_lowest_empty_state_percent": {"Pu 5f": 98, "O 2p": 1, "Ba 5d": 1, "the rest": 1}}, "ground_state": {"method": "r²SCAN+U", "program": "dft", "energy_above_hull_meV_per_atom": 0, "magnetic_order": "antiferromagnetic"}, "notes_on_the_results": {"notes": ["The highest energy at which Ba 5p holds most of the states is −10.88 eV, and the next band begins 7.40 eV above that.", "The remaining notes are on the crystal's structure and ground state.", "The ground state's moments on plutonium are the spins alone, without the orbital moments that spin–orbit coupling brings. The real moments on plutonium, and their order, may be quite different, or they may vanish.", "The electrons with a U may settle in several states, and this is the lowest that a search found in this cell."]}, "run_times": {"this_property": ["r²SCAN+U single point with density of states, 2 runs (40 atoms, 36 k-points, 324-point k-mesh for the density of states, spin-polarised): 7.5 to 10 min each on 16 vCPUs (Intel Xeon).", "Of these, the runs added for the analysis of the shells (methods run: r²SCAN+U) used 2.0 vCPU-hours.", "Of these, the runs added for the analysis of the band edges (methods run: r²SCAN+U) used 2.8 vCPU-hours.", "A calculation may also rest on runs that weren't added for it."]}}